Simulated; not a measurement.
{"formula": "C9H13Ga", "space_group": "P-1", "property": "spin–orbit splittings at the band edges", "method": {"name": "r²SCAN with spin–orbit coupling", "program": "dft", "known_error": "In our tests on 11 semiconductors with no atom heavier than tellurium, r²SCAN's split-off energies were typically 5% under the measured ones (in Carrier and Wei, arXiv:cond-mat/0403409), while its gaps are usually too narrow, and its spin splittings have had only one test against measurement (Sakano et al., arXiv:1205.3005)."}, "notes": ["The bands, and so the gap, were made self-consistent with spin–orbit coupling, with no atom moved.", "The crystal has an inversion, which with time reversal keeps every level twofold, so no band's spins are split.", "Coordinates of k are in the reciprocal axes of the conventional cell.", "The remaining notes are on the crystal's structure and ground state.", "In a crystal of molecules, the gap in r²SCAN+rVV10 was typically 35 to 45% narrower than by G₀W₀ in our tests."], "values": {"r²SCAN_gap_without_the_coupling_eV": 3.75, "r²SCAN_gap_with_the_coupling_eV": 3.75, "valence_top_at": "zone-boundary point k = (0, 0, 0.5)", "conduction_bottom_at": "zone-boundary point k = (0, 0, 0.5)", "valence_spin_splitting_meV": 0, "valence_spin_splitting_coefficient_α_eV_Å": 0, "conduction_spin_splitting_meV": 0, "conduction_spin_splitting_coefficient_α_eV_Å": 0}, "structure": {"cell": {"a": 6.798, "b": 6.938, "c": 10.316, "alpha": 72.48, "beta": 76.66, "gamma": 65.72}, "sites": [["Ga", "2i", 0.1025, 0.2658, 0.3594], ["C", "2i", 0.0409, 0.7578, 0.4498], ["C", "2i", 0.0519, 0.257, 0.6529], ["C", "2i", 0.049, 0.7557, 0.2123], ["C", "2i", 0.072, 0.6753, 0.7851], ["C", "2i", 0.2397, 0.7882, 0.4105], ["C", "2i", 0.247, 0.7855, 0.1747], ["C", "2i", 0.3401, 0.8032, 0.2757], ["C", "2i", 0.3568, 0.7972, 0.0304], ["C", "2i", 0.4074, 0.2357, 0.332], ["H", "2i", 0.0259, 0.2585, 0.8649], ["H", "2i", 0.019, 0.352, 0.1132], ["H", "2i", 0.1178, 0.8142, 0.7721], ["H", "2i", 0.207, 0.2791, 0.6276], ["H", "2i", 0.2224, 0.5337, 0.7796], ["H", "2i", 0.281, 0.7472, 0.9706], ["H", "2i", 0.32, 0.7971, 0.4872], ["H", "2i", 0.3478, 0.9629, 0.9788], ["H", "2i", 0.4206, 0.3607, 0.3697], ["H", "2i", 0.4729, 0.2568, 0.224], ["H", "2i", 0.4938, 0.8276, 0.2486], ["H", "2i", 0.5097, 0.0774, 0.3871], ["H", "2i", 0.4706, 0.3066, 0.9725]], "relaxed_in": "r²SCAN+rVV10", "starting_structure": "a measured one from the Crystallography Open Database"}, "ground_state": {"method": "r²SCAN+rVV10", "program": "dft", "energy_above_hull_meV_per_atom": 127, "magnetic_order": "none"}, "notes_on_the_results": {"notes": ["Without the coupling, neither edge is a threefold level that lies clear of the other bands, so no split-off energy is given.", "The remaining notes are on the crystal's structure and ground state.", "Its volume ends 6% smaller than in the measured structure from which it began. The calculation leaves out thermal and zero-point expansion."]}, "run_times": {"this_property": ["r²SCAN single point, 2 runs (46 atoms): 5 s (24 k-points) and 9 s (108 k-points) on 16 vCPUs (AMD EPYC).", "r²SCAN single point with band energies, 2 runs (46 atoms, 24 k-points): 5 s (bands at 30 k-points) and 20 s (bands at 115 k-points) on 16 vCPUs.", "r²SCAN+SOC single point with band energies (46 atoms, 24 k-points, with a search for the band edges over many further k-points): 42 s on 16 vCPUs (Intel Xeon).", "Together these used 22 vCPU-minutes."]}}